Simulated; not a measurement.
{"formula": "BaZn5Ga7", "space_group": "Imm2", "property": "Bader charges", "method": {"name": "r²SCAN, with Bader's analysis of the density", "program": "our DFT code", "known_error": "In our tests on over 100 crystals, our DFT code's and VASP's mean charges of an element differed by 0.01 e in the median, and by about 0.3 e at most, in perchlorates, where our DFT code's match a calculation with all the electrons."}, "notes": ["Sites are numbered by element in the order of the structure's list, and are given only where an element's atoms differ by 0.05 e or more.", "A Bader charge is not an oxidation state: in a salt it's usually smaller, and in an alloy it also counts how the atoms share the space.", "Our own script averages the atoms' charges, and gives any maximum of the density on a bond between two like atoms of a non-metal or metalloid to those atoms.", "Electrons between the atoms, as in an electride, count as an atom's unless the density has a maximum there."], "values": {"mean_charges_e": {"Ba": 1.16, "Zn": -0.03, "Ga": -0.14}, "charges_of_unlike_sites_e": {"Zn1": -0.09, "Zn2": -0.02, "Ga1": -0.08, "Ga2": -0.09, "Ga3": -0.21, "Ga4": -0.23, "Ga5": -0.09}, "mean_basin_volumes_Å3": {"Ba": 25.1, "Zn": 15.9, "Ga": 18.9}}, "structure": {"cell": {"a": 5.245, "b": 9.316, "c": 9.708}, "sites": [["Ba", "2a", 0, 0, 0], ["Zn", "2b", 0, 0.5, 0.2537], ["Zn", "8e", 0.2486, 0.2547, 0.2519], ["Ga", "2a", 0, 0, 0.3527], ["Ga", "2a", 0, 0, 0.6504], ["Ga", "2b", 0, 0.5, 0.7295], ["Ga", "4d", 0, 0.2612, 0.5008], ["Ga", "4d", 0, 0.3568, 0.9964]], "relaxed_in": "r²SCAN", "starting_structure": "a calculated one from the Alexandria database"}, "ground_state": {"method": "r²SCAN", "program": "our DFT code", "energy_above_hull_meV_per_atom": 129, "magnetic_order": "none"}, "run_times": {"this_property": ["Our DFT code, r²SCAN single point with Bader charges (13 atoms, 360 k-points): 23 s on 16 vCPUs (AMD EPYC)."]}}